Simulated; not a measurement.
{"formula": "Ca2AlF7", "space_group": "Pnma", "property": "spin–orbit splittings at the band edges", "method": {"name": "r²SCAN with spin–orbit coupling", "program": "dft", "known_error": "In our tests on 11 semiconductors with no atom heavier than tellurium, r²SCAN's split-off energies were typically 5% under the measured ones (in Carrier and Wei, arXiv:cond-mat/0403409), while its gaps are usually too narrow, and its spin splittings have had only one test against measurement (Sakano et al., arXiv:1205.3005)."}, "notes": ["The bands, and so the gap, were made self-consistent with spin–orbit coupling, with no atom moved.", "The crystal has an inversion, which with time reversal keeps every level twofold, so no band's spins are split.", "The remaining notes are on the crystal's structure and ground state.", "The gap of a halide in r²SCAN is typically 25 to 35% too narrow, by our tests."], "values": {"r²SCAN_gap_without_the_coupling_eV": 8.17, "r²SCAN_gap_with_the_coupling_eV": 8.17, "valence_top_at": "Γ", "conduction_bottom_at": "Γ", "valence_spin_splitting_meV": 0, "valence_spin_splitting_coefficient_α_eV_Å": 0, "conduction_spin_splitting_meV": 0, "conduction_spin_splitting_coefficient_α_eV_Å": 0}, "structure": {"cell": {"a": 7.677, "b": 6.987, "c": 9.525}, "sites": [["Ca", "4c", 0.1161, 0.25, 0.2415], ["Ca", "4c", 0.3044, 0.25, 0.8936], ["Al", "4c", 0.3118, 0.25, 0.5564], ["F", "4c", 0.0331, 0.25, 0.0088], ["F", "4c", 0.0967, 0.25, 0.6263], ["F", "4c", 0.374, 0.25, 0.1281], ["F", "8d", 0.1294, 0.5712, 0.1853], ["F", "8d", 0.2485, 0.5736, 0.9246]], "relaxed_in": "r²SCAN", "starting_structure": "a measured one from the Crystallography Open Database"}, "ground_state": {"method": "r²SCAN", "program": "dft", "energy_above_hull_meV_per_atom": 1, "magnetic_order": "none"}, "notes_on_the_results": {"notes": ["Without the coupling, neither edge is a threefold level that lies clear of the other bands, so no split-off energy is given."]}, "run_times": {"this_property": ["r²SCAN+SOC single point with band energies (40 atoms, 24 k-points, with a search for the band edges over many further k-points): 32 s on 16 vCPUs (AMD EPYC)."]}}